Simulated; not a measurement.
{"formula": "Cd3ZnF8", "space_group": "Pm-3m", "property": "electric field gradients and quadrupole couplings", "method": {"name": "r²SCAN", "program": "dft", "known_error": "In our tests on 74 crystals, 83 quadrupole couplings of various elements lay typically 10% from the measured ones, and within 25% four times in five, though small ones can be far off."}, "notes": ["The gradients are for atoms at rest. Vzz is the tensor's principal value of largest size.", "The remaining notes are on the crystal's structure and ground state.", "The gap of a halide in r²SCAN is typically 25 to 35% too narrow, by our tests."], "values": {"sites": {"Cd": {"Vzz_1e21_V_per_m2": 2.14, "asymmetry": 0.0, "Vzz_axis": "along ⟨100⟩"}, "Zn": {"Vzz_1e21_V_per_m2": 0.0}, "F": {"Vzz_1e21_V_per_m2": 1.69, "asymmetry": 0.0}}}, "structure": {"cell": {"a": 5.292}, "sites": [["Cd", "3c", 0, 0.5, 0.5], ["Zn", "1a", 0, 0, 0], ["F", "8g", 0.2417, 0.2417, 0.2417]], "relaxed_in": "r²SCAN", "starting_structure": "a calculated one from the Alexandria database"}, "ground_state": {"method": "r²SCAN", "program": "dft", "energy_above_hull_meV_per_atom": 51, "magnetic_order": "none"}, "notes_on_the_results": {"notes": ["Among the atoms of Cd, Vzz lies along 3 different directions."]}, "run_times": {"this_property": ["r²SCAN single point with electric field gradients (12 atoms, 256 k-points): 8 s on 4 vCPUs (Intel Xeon)."]}}